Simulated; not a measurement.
{"material": "amorphous SiO₂/largely crystalline HfO₂ with an oxide layer of 75% Ac and 25% Mg", "family": "dipole layers between amorphous silica and largely crystalline hafnia", "design": {"dopant": "Mg", "codopant": "Ac", "share": 75}, "added_cations_1e14_per_cm2": {"Ac": 5.44, "Mg": 1.81}, "method": "Learned potentials made this structure. NEP89 quenched the two films, and PET-MAD relaxed them, and then, with every mass set to 25 u, melted the middle of the stack at 5000 K, held it at 3200 K for 4.5 ps, cooled it to 1400 K in 9 ps and then to 100 K, and relaxed it. r²SCAN at 500 eV (PAW, Γ point, dipole correction) then relaxed it for up to 12 steps, towards 0.12 eV/Å. Atoms tagged 0 stayed where the potentials put them, and those tagged 2 moved as one body. The undoped stacks' and crystalline oxides' values were calculated beforehand in the DFT code, with the same PAW files. A threshold shift is the vacuum step of a blank, which is the same stack with a layer of HfO₂, less this stack's.", "check_against_measurements": "This method missed its check: for six elements, differences between mean shifts were 0.32 V off, where 0.25 was allowed and predicting no change gives 0.44. That supports a large change's direction, and not its size. The other quantities are unchecked. No measured shift was compared for Ac.", "limits": "There is no silicon channel, gate metal or fixed charge, and the layer was put at the interface by hand. The potentials have no explicit long-range electrostatics. PET-MAD's energies favour large dipoles more than r²SCAN's do, so it probably exaggerates differences between layers. The slab's free faces can set its gap. The melt's height is fixed by an assumed volume for each oxide, which the added thickness mostly repeats.", "note": "This is one small glass. Its step scatters from glass to glass by 0.6 to 1.2 V, depending on the layer, so only the mean of many is a prediction. A state's shares are as the DFT code divides it among the atoms, and another division would give other shares.", "zero_of_the_shifts": "The blank only adds HfO₂ to HfO₂, which should shift nothing, yet its vacuum step lies 0.26 ± 0.05 V from that of the stack with no layer, for an unknown cause. So the zero of these shifts is unsure by about that much, and those from the blank were mostly more negative than the measured ones.", "threshold_shift_of_all_cells_V": {"mean": -0.437, "standard_error": 0.076, "cells": 127, "mean_from_the_stack_with_no_layer": -0.168}, "r2SCAN": {"vacuum_step_hafnia_less_silica_eV": -0.796, "slab_gap_eV": 4.167, "highest_filled_state_shares": {"O": 0.95, "Si": 0.0, "Hf": 0.02, "Mg": 0.0, "Ac": 0.02}, "lowest_empty_state_shares": {"O": 0.45, "Si": 0.01, "Hf": 0.52, "Mg": 0.0, "Ac": 0.02}, "threshold_shift_V": -0.627, "largest_force_left_eV_per_angstrom": 0.073, "dopants": {"Ac": {"effective_coordination_number": 6.07, "oxygen_bond_angstrom": 2.566, "share_of_its_oxygens_on_Si": 0.43, "share_of_its_oxygens_on_Hf": 0.63}, "Mg": {"effective_coordination_number": 3.87, "oxygen_bond_angstrom": 1.991, "share_of_its_oxygens_on_Si": 0.62, "share_of_its_oxygens_on_Hf": 0.38}}, "Si_O_Si_bridges": 40, "oxygens_on_one_Si": 16, "O_O_bonds": 0}, "structure_from_the_learned_potentials": {"cell_angstrom": [10.5, 10.5, 29.0], "elements": "O O Si O O O O O O Si Si O Si Si Si O O O Si O O O Si O O O Si Si O O Si O O O Si O Si O O Si O O O O O Si O Si O Si Si O O Si Si Si O O O O O Si O O O O Si Si O O O O Hf Hf O Hf O O Hf O Hf O O Hf Hf O Hf O Hf O O O O O O Hf O O O O O Hf O Hf O O Hf Hf O O Hf O O O O O O O O O Hf O O O O Hf O O Hf Hf Hf O O Hf O Hf Hf O O O O O Hf O Mg Ac Ac Ac O O Ac O O Ac Mg O O O O O Ac O O", "tags": "1000010001111101010001000001111010010001110111011001110010010001001010101112121211112221212222111111221111212121222121221211221211112222222211221111111111111111111", "positions_angstrom": [[5.282, 4.38, 9.973], [2.27, 1.735, 8.207], [4.449, 5.534, 6.009], [8.019, 7.15, 5.017], [8.524, 3.012, 6.241], [9.792, 4.5, 13.196], [5.318, 6.712, 5.269], [0.569, 9.319, 8.457], [6.514, 10.289, 7.507], [2.801, 0.76, 9.359], [4.126, 5.0, 10.905], [5.935, 8.628, 9.644], [0.726, 1.132, 11.493], [0.376, 0.105, 16.598], [6.81, 8.898, 8.325], [1.687, 8.093, 19.197], [5.598, 1.404, 5.644], [8.349, 9.042, 8.955], [6.651, 0.181, 5.909], [6.735, 7.722, 7.215], [9.37, 0.597, 7.66], [2.456, 6.459, 13.386], [8.494, 4.187, 7.354], [1.124, 5.967, 8.132], [9.398, 8.479, 6.708], [2.342, 7.92, 6.986], [1.857, 1.486, 6.619], [9.956, 3.557, 9.97], [3.82, 1.548, 10.311], [3.246, 3.544, 19.802], [1.262, 4.253, 16.792], [7.057, 4.287, 8.054], [7.463, 5.682, 12.688], [2.818, 5.676, 5.915], [5.484, 4.293, 8.399], [1.995, 1.801, 12.34], [4.62, 2.615, 6.142], [8.17, 0.663, 5.472], [8.886, 5.684, 6.938], [5.816, 9.122, 11.216], [0.769, 6.705, 10.851], [6.835, 10.304, 11.588], [1.88, 10.378, 6.387], [4.839, 5.939, 11.982], [10.2, 2.128, 10.728], [1.422, 5.742, 9.731], [4.791, 5.529, 7.605], [6.061, 6.466, 12.903], [4.27, 9.271, 11.502], [1.972, 9.331, 7.621], [1.638, 6.504, 6.666], [8.778, 4.342, 10.766], [0.024, 10.494, 12.338], [8.397, 4.366, 12.368], [9.27, 1.555, 6.337], [6.573, 7.714, 5.595], [0.915, 4.249, 10.105], [0.367, 1.914, 6.06], [4.869, 4.063, 5.41], [2.535, 9.377, 14.029], [4.868, 2.918, 7.743], [9.285, 6.987, 6.055], [3.149, 9.836, 8.613], [2.268, 2.973, 17.084], [9.59, 3.572, 8.382], [6.321, 9.27, 5.122], [3.533, 2.181, 11.8], [9.541, 9.507, 7.964], [1.584, 0.31, 10.354], [3.066, 2.214, 5.822], [3.042, 5.822, 10.027], [0.346, 6.641, 5.664], [4.915, 4.845, 19.794], [3.534, 5.442, 14.723], [7.078, 2.137, 16.317], [3.007, 0.833, 22.446], [4.37, 1.14, 18.369], [8.257, 9.925, 21.967], [3.038, 7.068, 18.226], [6.506, 7.52, 23.98], [7.245, 0.025, 15.833], [0.173, 7.679, 13.609], [3.173, 7.064, 16.134], [4.82, 10.021, 19.723], [10.006, 6.081, 22.457], [3.003, 4.707, 23.931], [8.26, 3.416, 23.554], [5.311, 10.41, 15.571], [4.758, 8.668, 23.551], [6.884, 10.238, 17.903], [1.258, 7.197, 22.165], [4.755, 1.951, 22.16], [4.757, 7.199, 22.162], [3.005, 9.957, 23.914], [1.603, 4.949, 15.379], [8.146, 7.262, 19.816], [9.502, 8.798, 19.496], [4.641, 1.636, 12.802], [0.709, 3.126, 19.404], [9.997, 0.633, 20.398], [10.005, 7.519, 23.98], [3.007, 6.08, 22.457], [2.849, 0.338, 20.226], [1.394, 4.874, 19.941], [10.184, 3.845, 16.852], [6.8, 8.709, 19.903], [6.506, 6.083, 22.454], [2.432, 2.013, 18.852], [10.011, 2.266, 23.974], [4.683, 5.84, 18.083], [8.257, 8.671, 23.552], [7.932, 6.446, 18.067], [8.262, 4.675, 21.974], [1.261, 1.951, 22.155], [1.252, 9.922, 21.967], [6.336, 0.776, 20.294], [6.509, 9.963, 23.923], [5.485, 6.392, 14.425], [4.762, 9.924, 21.968], [10.012, 4.709, 23.931], [8.176, 10.406, 19.712], [3.007, 2.263, 23.98], [10.032, 5.852, 20.259], [6.422, 7.937, 12.278], [4.752, 4.673, 21.975], [4.756, 3.416, 23.555], [1.11, 0.406, 18.097], [6.507, 4.71, 23.925], [0.901, 9.727, 19.85], [6.332, 1.809, 18.111], [1.657, 7.985, 14.958], [3.1, 6.056, 20.235], [8.255, 7.2, 22.163], [10.009, 0.832, 22.447], [6.507, 2.269, 23.976], [1.257, 8.666, 23.552], [6.507, 0.834, 22.448], [3.009, 7.517, 23.983], [10.006, 9.961, 23.922], [8.258, 1.95, 22.16], [9.294, 0.389, 16.542], [3.984, 3.605, 14.745], [1.26, 3.415, 23.553], [1.257, 4.671, 21.972], [0.597, 5.899, 12.822], [8.678, 9.04, 13.098], [2.123, 8.624, 11.76], [8.768, 4.001, 18.982], [6.213, 3.602, 18.954], [7.654, 8.626, 15.269], [9.359, 2.509, 14.924], [6.564, 5.96, 20.382], [1.59, 5.424, 17.951], [6.159, 7.516, 16.794], [6.629, 1.406, 12.697], [7.958, 0.639, 14.03], [7.669, 3.038, 12.862], [4.378, 8.573, 18.436], [8.221, 1.765, 18.853], [0.968, 1.102, 15.46], [3.463, 1.275, 15.023], [0.74, 9.041, 16.336], [3.429, 3.792, 11.696]]}, "structure_after_r2SCAN": {"cell_angstrom": [10.5, 10.5, 29.0], "elements": "O O Si O O O O O O Si Si O Si Si Si O O O Si O O O Si O O O Si Si O O Si O O O Si O Si O O Si O O O O O Si O Si O Si Si O O Si Si Si O O O O O Si O O O O Si Si O O O O Hf Hf O Hf O O Hf O Hf O O Hf Hf O Hf O Hf O O O O O O Hf O O O O O Hf O Hf O O Hf Hf O O Hf O O O O O O O O O Hf O O O O Hf O O Hf Hf Hf O O Hf O Hf Hf O O O O O Hf O Mg Ac Ac Ac O O Ac O O Ac Mg O O O O O Ac O O", "tags": "1000010001111101010001000001111010010001110111011001110010010001001010101112121211112221212222111111221111212121222121221211221211112222222211221111111111111111111", "positions_angstrom": [[5.249, 4.396, 9.965], [2.27, 1.735, 8.207], [4.449, 5.534, 6.009], [8.019, 7.15, 5.017], [8.524, 3.012, 6.241], [9.606, 4.625, 13.145], [5.318, 6.712, 5.269], [0.569, 9.319, 8.457], [6.514, 10.289, 7.507], [2.784, 0.757, 9.375], [4.065, 5.036, 10.861], [5.913, 8.636, 9.624], [0.637, 1.166, 11.45], [0.081, 0.325, 16.56], [6.81, 8.898, 8.325], [1.289, 8.38, 19.225], [5.598, 1.404, 5.644], [8.348, 9.038, 8.945], [6.651, 0.181, 5.909], [6.735, 7.722, 7.215], [9.37, 0.597, 7.66], [2.332, 6.602, 13.316], [8.494, 4.187, 7.354], [1.124, 5.967, 8.132], [9.398, 8.479, 6.708], [2.342, 7.92, 6.986], [1.857, 1.486, 6.619], [9.899, 3.608, 9.98], [3.768, 1.602, 10.314], [2.844, 3.851, 19.752], [0.892, 4.625, 16.722], [7.057, 4.287, 8.054], [7.336, 5.863, 12.597], [2.818, 5.676, 5.915], [5.484, 4.293, 8.399], [1.888, 1.861, 12.293], [4.62, 2.615, 6.142], [8.17, 0.663, 5.472], [8.886, 5.684, 6.938], [5.675, 9.239, 11.153], [0.685, 6.728, 10.82], [6.696, 10.429, 11.492], [1.88, 10.378, 6.387], [4.741, 6.033, 11.897], [10.09, 2.176, 10.734], [1.374, 5.76, 9.74], [4.791, 5.529, 7.605], [5.902, 6.591, 12.857], [4.121, 9.44, 11.344], [1.972, 9.331, 7.621], [1.638, 6.504, 6.666], [8.706, 4.448, 10.695], [-0.071, 10.51, 12.263], [8.237, 4.516, 12.276], [9.27, 1.555, 6.337], [6.573, 7.714, 5.595], [0.87, 4.265, 10.113], [0.367, 1.914, 6.06], [4.869, 4.063, 5.41], [2.298, 9.481, 14.073], [4.868, 2.918, 7.743], [9.285, 6.987, 6.055], [3.149, 9.836, 8.613], [1.877, 3.334, 17.021], [9.59, 3.572, 8.382], [6.321, 9.27, 5.122], [3.432, 2.244, 11.791], [9.541, 9.507, 7.964], [1.508, 0.365, 10.307], [3.066, 2.214, 5.822], [2.994, 5.846, 9.969], [0.346, 6.641, 5.664], [4.542, 5.119, 19.737], [3.316, 5.646, 14.731], [6.737, 2.373, 16.205], [2.6, 1.131, 22.401], [3.973, 1.432, 18.242], [7.849, 10.222, 21.922], [2.659, 7.372, 18.24], [6.098, 7.817, 23.936], [7.017, 0.236, 15.782], [-0.025, 7.765, 13.581], [2.938, 7.311, 16.137], [4.416, 10.353, 19.666], [9.599, 6.378, 22.412], [2.595, 5.004, 23.886], [7.853, 3.714, 23.509], [5.078, 10.431, 15.589], [4.351, 8.965, 23.507], [6.55, 10.548, 17.865], [0.851, 7.494, 22.12], [4.348, 2.249, 22.116], [4.35, 7.496, 22.118], [2.597, 10.255, 23.869], [1.281, 5.361, 15.329], [7.737, 7.597, 19.769], [9.108, 9.116, 19.461], [4.505, 1.733, 12.841], [0.319, 3.434, 19.321], [9.605, 0.94, 20.356], [9.598, 7.816, 23.935], [2.6, 6.378, 22.413], [2.464, 0.686, 20.191], [0.996, 5.162, 19.894], [9.815, 4.226, 16.743], [6.384, 9.031, 19.865], [6.098, 6.381, 22.41], [2.044, 2.34, 18.761], [9.603, 2.564, 23.929], [4.307, 6.166, 18.093], [7.85, 8.968, 23.507], [7.512, 6.793, 18.038], [7.854, 4.973, 21.93], [0.854, 2.248, 22.11], [0.845, 10.22, 21.922], [5.928, 1.092, 20.254], [6.102, 10.26, 23.879], [5.296, 6.52, 14.365], [4.355, 10.221, 21.923], [9.604, 5.006, 23.887], [7.781, 10.733, 19.657], [2.599, 2.561, 23.936], [9.627, 6.151, 20.219], [6.213, 8.092, 12.284], [4.345, 4.97, 21.93], [4.349, 3.714, 23.511], [0.789, 0.668, 18.049], [6.1, 5.007, 23.881], [0.508, 10.036, 19.807], [5.961, 2.087, 17.989], [1.359, 8.123, 14.996], [2.705, 6.352, 20.206], [7.848, 7.497, 22.118], [9.601, 1.129, 22.403], [6.099, 2.567, 23.932], [0.85, 8.964, 23.507], [6.099, 1.131, 22.404], [2.602, 7.814, 23.938], [9.599, 10.258, 23.878], [7.851, 2.248, 22.116], [9.001, 0.619, 16.559], [3.627, 3.796, 14.719], [0.852, 3.713, 23.508], [0.85, 4.969, 21.927], [0.465, 5.982, 12.872], [8.479, 9.158, 13.081], [1.986, 8.675, 11.785], [8.334, 4.377, 18.862], [5.788, 3.891, 18.815], [7.448, 8.852, 15.265], [9.085, 2.736, 14.874], [6.174, 6.234, 20.349], [1.198, 5.766, 17.91], [5.706, 7.894, 16.698], [6.471, 1.538, 12.601], [7.736, 0.818, 13.979], [7.455, 3.212, 12.74], [3.953, 8.911, 18.4], [7.804, 2.098, 18.816], [0.684, 1.305, 15.418], [3.227, 1.377, 15.029], [0.445, 9.253, 16.314], [3.344, 3.849, 11.648]]}, "run_times": ["melt and quench of 2 cells with the learned potential PET-MAD, 64 runs (163 atoms): 2,132 to 4,833 s each on 4 vCPUs (AMD EPYC, Intel Xeon).", "r²SCAN relaxation, 127 runs (163 atoms): 269 to 2,180 s each on 16 vCPUs (AMD EPYC, Intel Xeon).", "HSE06 single point, 4 runs (163 atoms): 701 to 1,604 s each on 16 vCPUs (AMD EPYC, Intel Xeon)."]}